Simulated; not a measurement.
{"film": "hydrogenated amorphous silicon carbide (SiC:H) with 42% H", "gas": "HCl", "method": "Plane-wave PAW DFT in VASP 6.6.1, at Γ, in fixed periodic cells with one neutral molecule or atom of the gas. The learned potential PET-MAD-S 1.6, with D3, proposed the sites and paths, and chose the optimiser's steps. Any structure here was then relaxed on r²SCAN+rVV10's own forces, with a cutoff of 400 eV and VASP's standard PAW datasets for most non-metals. Those settings also gave the vibrations, and leave multiple bonds such as N₂'s about 1% too long. Energies are single points at those structures, with more accurate datasets and a cutoff of 600 eV, in r²SCAN+rVV10, rev-vdW-DF2, PBE0-D3(BJ) and r²SCAN. The last lacks long-range dispersion, and any of them may prefer another site or path than the first's. Spin is assumed to be absent. Energies have no zero-point or thermal term, unless they say so.", "cells": "The film is modelled by 5 periodic cells, with no surface, which were chosen from 12 for a low energy and a wide gap. Each was built from chosen groups, with no dangling bond, by Wooten, Winer and Weaire's bond switching on our own rough springs, at a chosen 1.95 g/cm³, so its chemistry is assumed, and a deposited film has more defects. The learned potential PET-MAD-S 1.6 then relaxed each, with or without a brief anneal, and kept whichever of 70 or more local disturbances lowered it, and r²SCAN+rVV10 relaxed it to zero stress. This case tried 5 of them, with their atoms relaxed again in VASP.", "check_against_measurements": "This case has no verdict of its own. r²SCAN+rVV10's medians, with zero-point energy, were compared with measurements by marks that were set beforehand. Plain, melt-quenched amorphous SiO₂ passes, against silica glass. For He, Ne, H₂, O₂, Ar and N₂ the barriers to diffusion are off by 0.11 eV (14%) on average, and the permeabilities, at 200 to 1,000 °C, by a factor of 5. With Kr too, the permeabilities' activation energies are off by 0.16 eV (19%). Ar's barriers are too high, and O₂'s and N₂'s too low. SiO₂ of ordinary density that was built by bond switching is too open: its permeabilities are about 30 times too high, and their activation energies just miss their mark of 25%. A looser set of four barriers to diffusion, whose real films may differ from these cells, is off by 44%, and misses its mark of 35%. He's in amorphous ZrSiO₄ is within 1%, and water's is too low by under 10% in SiO₂ and by about a quarter in porous SiCOH, but H₂'s in hydrogenated carbon is six times too high. Against membranes that probably have pores or defects, with no mark, the activation energies of He and H₂ in SiC:H are six to eight times too high, and in the most methylated SiCOH, He's is about 20% too high and CO₂'s a third of the measured one. So a deposited film may pass a gas far more easily than these cells do.", "known_errors": "These are of the barrier to permeation in r²SCAN+rVV10, with percentages of the values' mean size. A case's cells scatter by 0.42 eV (37%) on average, as a standard deviation, so a median of five is itself rough. In cells of 22 films, nearly all of light elements, eight k-points or single points in a second code (our DFT code) each moved it by under 0.01 eV (under 1%) on average. Relaxing at the final settings moved it by 0.02 eV (1%), mostly through one cell that fell by a fifth. In the learned potential, eight copies of the cell with one molecule lowered it by 0.04 eV (3%) on average, and by up to 0.12 eV, in the 20 that converged. A harder search from another seed gave the same value, to 0.03 eV, in 24 of 28 cells, a lower one in two, a higher one in one, and no path in one. ", "film_alone": {"atoms_in_a_cell": {"Si": 40, "C": 44, "H": 60}, "density_g_per_cm3": 1.96, "median_gap_at_Γ_eV": {"r²SCAN+rVV10": 3.07, "rev-vdW-DF2": 2.79, "PBE0-D3(BJ)": 4.47, "r²SCAN": 3.1}}, "definitions": "A cell's path is the lowest that was found on which the gas can go on without end, in any one direction, through the periodic film. A window is a narrow place between two voids, and a top is a maximum of the energy along a path. The barrier to permeation is the highest top's energy minus the free gas's, and is negative where the whole path lies below that. The barrier to diffusion is that top's energy minus the cell's lowest site's, for a gas that has come to equilibrium among the sites. The gas has to stay whole, with no new covalent bond, though it may bind to a metal's ion, and H₂O, NH₃, HF and H₂ to any cation. Nothing here includes pinholes, cracks, grain boundaries, pores wider than a cell or transport after a reaction, any of which can carry far more in a real film. The potential searched the windows, dropping any hop in which the gas reacts, and it alone shows that a path joins up. DFT converged those of its tops that could be the highest, and their rivals, and then relaxed to both sides of the highest. A ring is a loop of the film's bonds at that top. The gas is followed in straight lines from the top to the minima on both sides, and may cross the smallest ring well before or after the top, which counts only if that ring is still whole. A larger ring is also named if one was found around the gas at the top. A top's lowest vibration is taken for the one along the path, and is left out. The gas's vibrations are harmonic, with the film held. One whose force constant is negative or under 0.05 eV/Å² is listed as soft, and is raised to that wherever it's used. The film's strain energy is that of its atoms as they stand, with the gas taken away, minus the relaxed film's. Two of the film's atoms count as bonded up to 0.33 Å beyond their covalent radii's sum, but not a metal to a metal, Si or Ge, nor two cations that only share an edge. A bond is listed as broken or made only if their distance also changes by more than 0.5 Å.", "cells_with_a_value": 5, "doubts": ["Some of these results are doubtful; see the notes after them."], "median_barrier_to_permeation_eV": {"r²SCAN+rVV10": 2.15, "rev-vdW-DF2": 2.14, "PBE0-D3(BJ)": 1.99, "r²SCAN": 2.44}, "methods_with_dispersion_agree_on_that": {"on_the_sign": true, "spread_eV": 0.16, "as_a_percent_of_r²SCAN+rVV10's": 7}, "median_barrier_to_diffusion_eV": {"r²SCAN+rVV10": 2.17, "rev-vdW-DF2": 2.11, "PBE0-D3(BJ)": 2.04, "r²SCAN": 2.16}, "r²SCAN+rVV10's_medians_with_the_gas's_zero-point_energy_eV": {"permeation": 2.22, "diffusion": 2.16}, "rough_permeability": {"about": "By transition-state theory at each cell's highest top alone: (kT/h) × (q_top/q_gas) × exp(−E/kT) × L²/(3V) ÷ RT. E is the barrier to permeation with no zero-point energy, L the path's repeat and V the cell's volume. q_top is the partition function of the gas's vibrations there, less the lowest, and q_gas the free ideal gas's in a unit volume, both from the bottoms of their wells. Every method takes r²SCAN+rVV10's vibrations. For a dilute gas, the flux through a film is this times the difference in pressure, divided by the thickness. It leaves out other paths and tops, tunnelling, the film's own motion and any change in the film on heating. It's therefore uncertain by a power of ten at best, and by many where the barrier is high, the film is cold or the cells differ.", "median_log10_of_mol_per_m_s_Pa": {"25 °C": {"r²SCAN+rVV10": -52.9, "rev-vdW-DF2": -52.7, "PBE0-D3(BJ)": -50.2, "r²SCAN": -57.8}, "200 °C": {"r²SCAN+rVV10": -39.2, "rev-vdW-DF2": -39.0, "PBE0-D3(BJ)": -37.5, "r²SCAN": -42.2}, "400 °C": {"r²SCAN+rVV10": -32.2, "rev-vdW-DF2": -32.1, "PBE0-D3(BJ)": -31.0, "r²SCAN": -34.3}}, "r²SCAN+rVV10's_in_each_cell": {"25 °C": [-61.6, -57.0, -35.8, -52.9, -39.5], "200 °C": [-44.7, -41.8, -28.4, -39.2, -30.7], "400 °C": [-36.2, -34.1, -24.6, -32.2, -26.2]}}, "by_cell": {"cell 1": {"search": "The potential tried 70 windows and relaxed 90 hops among 68 sites, in 59,055 force calls. The path repeats after 10.9 Å. DFT was run at 1 of its 5 tops, and at 0 of rival paths.", "highest_top": {"energy_above_the_free_gas_eV": {"r²SCAN+rVV10": 2.66, "rev-vdW-DF2": 2.67, "PBE0-D3(BJ)": 2.44, "r²SCAN": 2.95}, "r²SCAN+rVV10": {"it_is": "a converged saddle", "zero-point_energy_above_the_free_gas's_eV": 0.07, "gas's_wavenumbers_per_cm": [230, 330, 700, 930, 1870], "gas's_bonds_Å": [1.363], "nearest_contacts_Å": "H···H 1.17, Cl···H 1.91, H···Si 1.99, Cl···H 2.06, H···H 2.44, H···C 2.63", "gas's_Bader_charge": -0.14, "from_its_centre_to_the_untouched_film's_nearest_atom_Å": 1.59, "film's_largest_move_Å": "H 0.53", "film's_strain_energy_eV": 1.1, "film's_bonds_changed": "none", "gas's_atoms_from_its_centre_Å": "Cl 0.01 -0.02 -0.03; H -0.42 0.80 0.97", "film's_atoms_within_4_Å_of_that_centre": "H 0.48 -0.02 -1.88; H 0.99 1.72 -0.52; H -0.74 1.33 1.96; H -2.67 0.03 0.43; Si -1.46 -2.13 0.91; C -0.42 -1.47 2.29; C 0.00 -0.45 -2.74; Si -0.16 0.25 2.86; H -2.00 1.18 -1.70; H 2.40 1.57 0.45; C 2.01 2.09 -0.43; H -0.38 2.23 -1.90; C -2.92 -1.03 0.50; H 2.66 -0.15 -1.69; C -0.78 -3.01 -0.60; Si -0.81 -2.11 -2.36; Si -1.72 0.29 -2.84; H 2.21 0.51 2.44; Si 2.75 1.30 -2.03; C 1.57 0.74 3.31; H 0.27 2.93 2.37; C -2.56 -1.36 -2.54"}}, "barrier_to_diffusion_eV": {"r²SCAN+rVV10": 2.86, "rev-vdW-DF2": 2.85, "PBE0-D3(BJ)": 2.69, "r²SCAN": 2.82}, "the_step_across_that_top_in_r²SCAN+rVV10": {"gas's_move_Å": 6.0, "film's_largest_move_Å": 0.5, "smallest_ring_found_that_the_gas_passes_through": "Si₉C₉", "top_above_the_minima_on_its_two_sides,_at_the_relaxations'_settings_eV": [2.24, 2.87]}}, "cell 2": {"search": "The potential tried 71 windows and relaxed 34 hops among 71 sites, in 26,905 force calls. The path repeats after 10.9 Å. DFT was run at 2 of its 5 tops, and at 3 of rival paths.", "highest_top": {"energy_above_the_free_gas_eV": {"r²SCAN+rVV10": 2.41, "rev-vdW-DF2": 2.45, "PBE0-D3(BJ)": 2.2, "r²SCAN": 2.71}, "r²SCAN+rVV10": {"it_is": "a converged saddle", "zero-point_energy_above_the_free_gas's_eV": 0.04, "gas's_wavenumbers_per_cm": [210, 340, 660, 960, 1500], "gas's_bonds_Å": [1.466], "nearest_contacts_Å": "H···H 0.96, H···Si 1.95, H···H 2.11, Cl···H 2.33, H···H 2.34, Cl···H 2.42", "gas's_Bader_charge": -0.26, "from_its_centre_to_the_untouched_film's_nearest_atom_Å": 1.48, "film's_largest_move_Å": "H 1.16", "film's_strain_energy_eV": 1.63, "film's_bonds_changed": "none", "gas's_atoms_from_its_centre_Å": "Cl -0.03 0.00 0.02; H 1.19 0.08 -0.79", "film's_atoms_within_4_Å_of_that_centre": "H 0.28 1.69 1.60; H 2.01 0.23 -1.26; H -0.16 -0.22 -2.38; H -0.61 -0.92 2.19; Si -2.09 -1.55 0.26; H -1.89 -0.16 -1.81; H -0.12 -2.47 -0.86; H 2.08 -0.57 1.55; C -2.64 -0.26 -1.02; C -1.65 -1.19 2.06; Si 2.68 1.19 -0.22; H 1.94 1.07 1.97; C 2.63 0.36 1.49; C -1.15 -2.84 -0.75; Si -0.88 2.51 1.90; C 0.38 -0.30 -3.32; Si -3.10 1.43 -0.25; H 1.44 -0.11 -3.11; H 1.49 3.00 1.01; C 2.18 2.93 0.17; C -2.05 2.98 0.48; Si -2.71 0.30 2.53; H 1.01 -2.23 2.90; H 2.96 -1.89 1.53; H -1.72 2.82 -2.22"}}, "barrier_to_diffusion_eV": {"r²SCAN+rVV10": 2.17, "rev-vdW-DF2": 2.11, "PBE0-D3(BJ)": 2.04, "r²SCAN": 2.16}}, "cell 3": {"search": "The potential tried 72 windows and relaxed 80 hops among 44 sites, in 51,116 force calls. The path repeats after 11.3 Å. DFT was run at 2 of its 5 tops, and at 8 of rival paths.", "highest_top": {"energy_above_the_free_gas_eV": {"r²SCAN+rVV10": 1.16, "rev-vdW-DF2": 1.29, "PBE0-D3(BJ)": 0.98, "r²SCAN": 1.4}, "r²SCAN+rVV10": {"it_is": "a converged saddle", "zero-point_energy_above_the_free_gas's_eV": 0.06, "gas's_wavenumbers_per_cm": [190, 250, 540, 640, 2240], "gas's_bonds_Å": [1.332], "nearest_contacts_Å": "H···H 1.23, Cl···H 2.12, Cl···H 2.24, Cl···H 2.31, Cl···H 2.37, Cl···H 2.54", "gas's_Bader_charge": -0.08, "from_its_centre_to_the_untouched_film's_nearest_atom_Å": 1.82, "film's_largest_move_Å": "H 1.45", "film's_strain_energy_eV": 0.68, "film's_bonds_changed": "none", "gas's_atoms_from_its_centre_Å": "Cl -0.02 0.03 0.02; H 0.59 -1.01 -0.56", "film's_atoms_within_4_Å_of_that_centre": "H -1.61 -1.32 -0.34; H -1.21 1.37 1.35; H 2.19 0.71 0.13; H 1.23 1.41 1.49; H 1.00 -2.13 -0.88; H -1.62 0.53 -1.90; H 1.89 1.32 -1.50; C 2.60 1.32 -0.66; C -1.94 -2.32 -0.08; H -1.40 -2.60 0.84; Si -0.71 2.75 1.50; H -0.53 3.09 -0.95; C 1.08 2.32 2.06; C -1.70 0.46 -2.98; H -2.92 -0.52 1.88; H 0.80 1.93 3.05; H 3.42 0.22 1.48; H -0.96 1.14 -3.42; H 3.51 0.81 -1.02; H -3.52 -0.17 -1.25; C -1.07 3.64 -0.16; H -3.27 1.60 1.08; H 1.47 -3.37 1.31; H 0.07 -1.57 -3.59; Si 1.54 -3.51 -1.09"}}, "barrier_to_diffusion_eV": {"r²SCAN+rVV10": 1.47, "rev-vdW-DF2": 1.57, "PBE0-D3(BJ)": 1.29, "r²SCAN": 1.44}, "the_step_across_that_top_in_r²SCAN+rVV10": {"gas's_move_Å": 3.7, "film's_largest_move_Å": 2.1, "smallest_ring_found_that_the_gas_passes_through": "Si₁₃C₁₃", "top_above_the_minima_on_its_two_sides,_at_the_relaxations'_settings_eV": [1.44, 0.33]}}, "cell 4": {"search": "The potential tried 72 windows and relaxed 31 hops among 42 sites, in 25,725 force calls. The path repeats after 11.3 Å. DFT was run at 1 of its 3 tops, and at 1 of rival paths.", "highest_top": {"energy_above_the_free_gas_eV": {"r²SCAN+rVV10": 2.15, "rev-vdW-DF2": 2.14, "PBE0-D3(BJ)": 1.99, "r²SCAN": 2.44}, "r²SCAN+rVV10": {"it_is": "a converged saddle", "zero-point_energy_above_the_free_gas's_eV": 0.07, "gas's_wavenumbers_per_cm": [180, 270, 520, 740, 2360], "gas's_bonds_Å": [1.317], "nearest_contacts_Å": "H···H 1.46, H···H 1.95, Cl···H 2.02, H···H 2.15, H···Si 2.37, H···C 2.46", "gas's_Bader_charge": -0.07, "from_its_centre_to_the_untouched_film's_nearest_atom_Å": 1.63, "film's_largest_move_Å": "H 1.24", "film's_strain_energy_eV": 1.42, "film's_bonds_changed": "none", "gas's_atoms_from_its_centre_Å": "Cl 0.02 -0.02 -0.02; H -0.84 0.57 0.78", "film's_atoms_within_4_Å_of_that_centre": "H 1.54 -1.08 -0.83; H -0.99 1.81 -0.98; H -0.24 2.41 0.54; H 1.30 -1.80 1.25; H -1.69 -1.45 -1.51; H -1.66 1.15 1.84; C -0.52 2.65 -0.49; H 1.80 0.83 -1.96; Si -0.05 -2.35 1.50; C 1.75 -1.94 -1.46; C -1.76 -1.61 1.88; H -0.56 -1.18 -2.84; C -1.09 -1.95 -2.28; H 2.10 -0.02 2.59; Si -1.96 0.01 2.79; Si 0.23 -3.07 -1.52; H 2.72 2.15 -0.12; H -3.59 -0.51 0.28; H -1.28 3.43 -0.41; C -0.28 -3.72 0.25; Si 0.97 3.42 -1.38; C 2.56 0.74 -2.75; Si -3.34 -1.82 0.92; H -0.36 0.87 -3.82"}}, "barrier_to_diffusion_eV": {"r²SCAN+rVV10": 2.68, "rev-vdW-DF2": 2.67, "PBE0-D3(BJ)": 2.52, "r²SCAN": 2.69}, "the_step_across_that_top_in_r²SCAN+rVV10": {"gas's_move_Å": 6.4, "film's_largest_move_Å": 1.1, "smallest_ring_found_that_the_gas_passes_through": "Si₉C₉", "top_above_the_minima_on_its_two_sides,_at_the_relaxations'_settings_eV": [2.69, 1.46]}}, "cell 5": {"search": "The potential tried 71 windows and relaxed 27 hops among 70 sites, in 26,376 force calls. The path repeats after 11.1 Å. DFT was run at 2 of its 7 tops, and at 1 of rival paths.", "highest_top": {"energy_above_the_free_gas_eV": {"r²SCAN+rVV10": 1.37, "rev-vdW-DF2": 1.43, "PBE0-D3(BJ)": 1.2, "r²SCAN": 1.66}, "r²SCAN+rVV10": {"it_is": "a converged saddle", "zero-point_energy_above_the_free_gas's_eV": 0.06, "gas's_wavenumbers_per_cm": [190, 280, 480, 560, 2370], "gas's_bonds_Å": [1.318], "nearest_contacts_Å": "H···H 1.39, Cl···H 1.96, Cl···H 2.40, H···Si 2.40, H···H 2.47, Cl···H 2.48", "gas's_Bader_charge": -0.06, "from_its_centre_to_the_untouched_film's_nearest_atom_Å": 1.55, "film's_largest_move_Å": "H 1.29", "film's_strain_energy_eV": 0.64, "film's_bonds_changed": "none", "gas's_atoms_from_its_centre_Å": "Cl 0.00 0.00 0.04; H -0.04 0.12 -1.28", "film's_atoms_within_4_Å_of_that_centre": "H -1.80 -0.77 -0.05; H 0.48 -1.65 1.70; H 1.33 1.65 1.32; H 2.41 -0.42 -0.80; H 0.42 0.34 -2.57; H -0.95 1.91 1.63; H -0.35 2.69 0.03; C 2.60 0.63 -0.99; C -2.66 -1.07 -0.63; C 0.97 -1.18 2.56; Si 2.61 1.45 0.64; H -1.86 -1.66 2.08; H 1.88 -2.43 -1.09; Si 1.77 0.99 -2.59; C -0.52 1.97 2.63; Si 0.18 0.36 3.33; H -1.59 -0.41 -3.12; C 0.04 3.69 -0.19; Si -2.50 -1.40 -2.48; H -3.24 1.52 -1.37; H 0.75 -1.84 3.41; Si 2.87 -1.22 2.44"}}, "barrier_to_diffusion_eV": {"r²SCAN+rVV10": 1.5, "rev-vdW-DF2": 1.51, "PBE0-D3(BJ)": 1.38, "r²SCAN": 1.5}, "the_step_across_that_top_in_r²SCAN+rVV10": {"gas's_move_Å": 3.9, "film's_largest_move_Å": 0.7, "smallest_ring_found_that_the_gas_passes_through": "our search found none, but can miss a large one", "top_above_the_minima_on_its_two_sides,_at_the_relaxations'_settings_eV": [0.29, 0.97]}}}, "notes_on_the_results": {"doubts": ["The gas broke up or bonded to the film in 56 of the learned potential's 1254 relaxations to a site. Those runs are left out. Many starts force it into tight places, so that share isn't a likelihood. Such a reaction could hold it more tightly, or carry it through in another form. A path also has to go round any hop in which it reacts, which can make the barrier far higher.", "The search in cell 1 stopped at its limit, so a lower path is more likely to have been missed there.", "In r²SCAN+rVV10 the gas reacts with the film on its way down from cell 2's highest top. That top is still counted, but the gas wouldn't stay whole on that path.", "The search in cell 3 stopped at its limit, so a lower path is more likely to have been missed there."]}, "run_times": ["r²SCAN+rVV10 relaxation and vibrations of the free gas, in VASP (2 atoms): 303 s on 16 vCPUs (Intel Xeon).", "single points in r²SCAN+rVV10, then rev-vdW-DF2, then r²SCAN, then PBE0-D3(BJ), in VASP, 16 runs (2 to 146 atoms): 176 to 1,477 s each on 16 vCPUs (AMD EPYC, Intel Xeon).", "r²SCAN+rVV10 relaxation of the film alone, in VASP, 10 runs (144 atoms): 176 to 511 s each on 16 vCPUs (AMD EPYC, Intel Xeon).", "the search for sites and paths with the learned potential PET-MAD-S 1.6, 5 runs (146 atoms): 5,962 to 11,206 s each on 16 vCPUs (AMD EPYC, Intel Xeon).", "r²SCAN+rVV10 relaxation of the gas at a site, in VASP, 11 runs (146 atoms): 108 to 915 s each on 16 vCPUs (AMD EPYC, Intel Xeon).", "r²SCAN+rVV10 search for the saddle at a top, in VASP, 21 runs (146 atoms): 234 to 2,417 s each on 16 vCPUs (AMD EPYC, Intel Xeon).", "r²SCAN+rVV10 relaxations from both sides of the highest top, in VASP, 5 runs (146 atoms): 312 to 3,138 s each on 16 vCPUs (AMD EPYC, Intel Xeon).", "single points in r²SCAN+rVV10, in VASP, 10 runs (144 atoms): 137 to 284 s each on 16 vCPUs (AMD EPYC, Intel Xeon).", "r²SCAN+rVV10 vibrations of the gas in the held film, in VASP, 10 runs (146 atoms): 542 to 880 s each on 16 vCPUs (AMD EPYC, Intel Xeon)."]}